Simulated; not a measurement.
{"formula": "Cs3Sm2TbSe6", "space_group": "C2/m", "property": "refractive index and optical absorption", "method": {"name": "r²SCAN+rVV10 by independent particles, moved to HSE06's gap, without excitons, local fields, phonons or spin–orbit coupling", "program": "our DFT code", "known_error": "We have no test with 4f electrons held in the core, and in our tests on 54 other crystals with direct gaps over 1.2 eV, it missed the refractive index measured below the gap by 3% on average."}, "notes": ["The 4f electrons of Sm and Tb are held in the core, so every transition from or to them is missing, and the real crystal can absorb light below these onsets.", "The onsets share the error of HSE06's gap. In our tests on six semiconductors with 4f electrons in the core, HSE06's gap was narrower than the measured one, mostly an edge of absorption, by 0.35 eV on average and by up to 0.6.", "Coordinates of k are in the reciprocal axes of the conventional cell.", "The remaining notes are on the crystal's structure and ground state.", "Sm and Tb are calculated as trivalent, with their 4f electrons held in the core, so those moments and levels are left out. Their PAW files are pslibrary's, regenerated with an added f projector that was set by agreement with VASP.", "Sm's empty 4f level may really lie below the conduction band, and narrow the gap.", "The gap in r²SCAN+rVV10 is usually too narrow, unless a real 4f level lies inside it."], "structure": {"cell": {"a": 7.391, "b": 12.807, "c": 8.68, "beta": 106.48}, "sites": [["Cs", "2a", 0, 0, 0], ["Cs", "4g", 0, 0.3322, 0], ["Sm", "4h", 0, 0.1666, 0.5], ["Tb", "2d", 0, 0.5, 0.5], ["Se", "4i", 0.2339, 0, 0.6897], ["Se", "8j", 0.2276, 0.3353, 0.6891]], "relaxed_in": "r²SCAN+rVV10", "starting_structure": "a calculated one from the Alexandria database"}, "values": {"refractive_index_at_long_wavelengths": 2.29, "electronic_permittivity": 5.24, "refractive_index_at_589_nm": 2.44, "refractive_index_at_589_nm_by_polarisation": {"perpendicular to the ab plane": 2.36, "along a": 2.48, "along b": 2.48}, "birefringence_at_long_wavelengths": 0.082, "birefringence_at_589_nm": 0.117, "abbe_number": 10, "onset_of_direct_absorption_at_1_per_μm_eV": 3.2, "onset_above_band_gap_eV": 0.64, "onset_of_direct_absorption_at_10_per_μm_eV": 3.3, "direct_absorption_at_589_nm_per_μm": 0, "efficiency_of_an_ideal_solar_cell_0.5_μm_thick_by_direct_absorption_percent": 2.2}, "ground_state": {"method": "r²SCAN+rVV10", "program": "our DFT code", "energy_above_hull_meV_per_atom": 2, "magnetic_order_without_4f_moments": "none"}, "notes_on_the_results": {"notes": ["Every transition is moved up by 0.52 eV, which makes the least direct gap 2.97 eV, as in HSE06. The band gap in HSE06 is 2.55 eV, and without phonons nothing is absorbed between the two.", "The transition across r²SCAN+rVV10's least direct gap, at a point near k = (0.51, 0.3, −0.45), is forbidden or nearly so: its Kane energy 2|p|²/m is under 0.01 eV. The first transition at that point whose mean Kane energy is 1 eV or more lies 0.31 eV higher.", "Up to 10 eV, the mean ε₂, smoothed by 0.1 eV, has peaks of 7.3 at 4.0 eV and 9.3 at 7.0 eV.", "Sunlight (AM1.5G) offers 5.6 mA/cm² above the band gap of 2.55 eV, of which a film 500 nm thick on a mirror, with no reflection at its front, absorbs 1.1 by direct transitions. With only the radiative loss of a perfect absorber with that gap, a film's efficiency would be 2.2%. With so indirect a gap a real film also absorbs with a phonon's help, as silicon does, and could be far more efficient."]}, "run_times": {"this_property": ["Our DFT code, HSE06 single point with band energies (12 atoms, 3×3×3 k-mesh, bands at 6 k-points): 4.8 min on 16 vCPUs (Intel Xeon).", "Our DFT code, r²SCAN+rVV10 single point with independent-particle optics (12 atoms, 48 k-points, 162 bands, k·p interpolation between the k-points): 3.3 min on 4 vCPUs (Intel Xeon).", "Our DFT code, r²SCAN+rVV10 single point with independent-particle optics (12 atoms, 48 k-points, 1 k-point for the optics, 39 empty bands): 62 s on 4 vCPUs (Intel Xeon).", "Together these used 94 vCPU-minutes."]}}